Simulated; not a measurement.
{"property": "hyperfine couplings of a paramagnetic defect, as ESR and ENDOR would see them", "host": "zinc-blende GaAs", "formula": "GaAs", "defect": "Cu on a site of Ga next to Zn on a site of Ga", "symbol": "Cu_Ga–Zn_Ga", "charge": 0, "spin_S": "1/2", "method": "HSE06 in the plane-wave PAW program VASP 6.6.1 (a patched build), in a supercell at a fixed spin. The starting structure and the spin came from an earlier search over sites, shapes and spins, in r²SCAN and HSE06 in our DFT code.", "no_result": "Its calculation didn't finish. So it has no couplings here, which says nothing of the real defect's.", "run_times": ["an HSE06 relaxation and hyperfine couplings in VASP, with no result as it passed its time limit: 60,004 s on 32 vCPUs (AMD EPYC)."]}